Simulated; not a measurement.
{"material": "ZrO2 with Ba on 3.12% of the cation sites and compensating vacancies on 1.56% of the O sites, as a (001) film at -1% biaxial strain", "wanted": "its permittivity, stiffness and piezoelectric constants", "series": ["Fluorite oxides with 1 Ba on cation sites and 1 anion vacancy, in a cell of 32 formula units, as a (001) film at -1% strain: the host changes", "ZrO2 with 1 X on cation sites and 1 anion vacancy, in a cell of 32 formula units, as a (001) film at -1% strain: the element X changes", "ZrO2 with 1 Ba on cation sites and 1 anion vacancy, in a cell of 32 formula units, as a (001) film: the strain changes"], "method": "Plane-wave PAW DFT in our DFT code, at 0 K, in a neutral periodic cell of 32 formula units, Zr31BaO63, with a smooth cutoff centred at 570 eV (510 in HSE06). Structures were searched with the learned potential PET-MAD, and relaxed on the forces of r²SCAN+rVV10. The cations are in one fixed quasi-random arrangement. Vacancies and guest anions are on the lowest sites that a search of each stress-free phase found. The search for the tetragonal phase leans against forms in which Hf and Zr lose their eighth bond, so such a form can lie lower. The film is a bulk cell with no surfaces, whose plane is held at this strain from the same composition's stress-free polar phase (positive is tensile). It can stretch and shear out of that plane. The other phases are clamped to that plane, each in the lowest of the orientations that fit it best. One that wasn't found may last in an orientation that fits less well. Values in r²SCAN, PBEsol and LDA are each relaxed again in that functional, on its own lattice. Gaps are between the last filled and the first empty level on four k-points that include Γ, after a search for lower electronic states, and HSE06's are on the r²SCAN+rVV10 structures. Optical permittivities and Born charges are by perturbation theory, on k-points that our DFT code refines. The ions' harmonic response, the stiffness and the Berry phases are by finite differences on the k-point (¼, ¼, ¼).", "definitions": "Permittivities are relative and at fixed strain, stiffnesses are at fixed field, and piezoelectric constants are the proper ones. All are those of one domain, with no part from moving walls, hopping defects or a change of phase. Axes 1, 2 and 3 are x, y and z, which lie along or near each cell's a, b and c. In the polar phase a is the long axis, and c points along the polarisation as counted from the fluorite structure. The tetragonal phase has a cell like the fluorite's, and its fourfold axis is that of its largest shift, which is usually a. d33f is along the normal of the film, with the plane across it clamped. A mean is a third of the trace. Stiffnesses are the slopes of the stress in the strained state, and C13 is that of σ3. The effective polar frequency is that at which one vibration with all the Born charges' strength would give the ions' part of the permittivity. The shifts are means along axis 3, for a field or a strain along it, and linearity is tested only there. Coordinations are Hoppe's effective ones.", "known_errors": ["Mean errors of r²SCAN+rVV10 against measurements at room temperature, with marks that were set beforehand: monoclinic and polar fluorites' static permittivity, 17% on 4 values (mark 25%); bulk yttria-stabilised zirconia's static permittivity, 21% on 4 values (mark 20%) and 44% on 1 change with doping, which misses; doped tetragonal and cubic films' static permittivity, 41% on 6 values (mark 25%), which misses; yttria-stabilised zirconia's optical permittivity, 9% on 1 value (mark 10%).", "For HfO2 and its alloys alone, the sizes were off by these amounts: static permittivity −31 to +145% (8 values).", "For ZrO2 and its alloys alone, the sizes were off by these amounts: static permittivity −11 to +27% (6 values); optical permittivity +9% (1 value).", "Laboratories differ by up to about half on these permittivities. Stiffnesses, piezoelectric constants, strained films and uncompensated vacancies weren't checked against measurements.", "Against denser k-meshes, in one or two doped cells, the semilocal permittivities, stiffnesses and e33 moved by 0.2% at most, and the shears' e by under 2%, but the one k-point splits tetragonal HfO2's two equal principal values by up to 6%.", "In 16 polar cells VASP, along our DFT code's patterns of shifts, differed on average by 2.9% in the ions' part of ε33, 3.7% in e33 and 0.6% in C33.", "In 3 doped hafnias, the standard deviation between two or three quasi-random arrangements was 0 to 2% in the monoclinic phase's mean static permittivity, 1 to 5% in the polar one's, 18 to 39% in the tetragonal one's and 7 to 43% in e33.", "In 5 doped zirconias, the standard deviation between two or three quasi-random arrangements was 0 to 1% in the monoclinic phase's mean static permittivity, 1 to 10% in the polar one's, 2 to 7% in the tetragonal one's and 3 to 32% in e33."], "doubts": ["Some of these results are doubtful; see the notes after them."], "phases": {"polar orthorhombic (Pca2₁)": {"mean_static_permittivity": {"r²SCAN+rVV10": 24.4, "r²SCAN": 25.1, "PBEsol": 25.6, "LDA": 24.1}, "static_permittivity_normal_to_the_film": {"r²SCAN+rVV10": 27.1, "r²SCAN": 27.8, "PBEsol": 27.9, "LDA": 26.5}, "static_permittivity_11_22_33": {"r²SCAN+rVV10": [21.1, 24.9, 27.1], "r²SCAN": [21.7, 25.8, 27.8], "PBEsol": [22.3, 26.7, 27.9], "LDA": [20.9, 25.0, 26.5]}, "mean_optical_permittivity": {"r²SCAN+rVV10": 5.03, "r²SCAN": 5.01, "PBEsol": 5.49, "LDA": 5.47}, "e33_C_per_m2": {"r²SCAN+rVV10": -1.34, "r²SCAN": -1.11, "PBEsol": -1.25, "LDA": -1.59}, "e31_C_per_m2": {"r²SCAN+rVV10": -1.2, "r²SCAN": -1.38, "PBEsol": -1.1, "LDA": -0.85}, "e32_C_per_m2": {"r²SCAN+rVV10": -2.04, "r²SCAN": -1.99, "PBEsol": -1.93, "LDA": -1.95}, "e15_C_per_m2": {"r²SCAN+rVV10": -0.16, "r²SCAN": -0.2, "PBEsol": -0.15, "LDA": -0.08}, "e24_C_per_m2": {"r²SCAN+rVV10": 0.7, "r²SCAN": 0.7, "PBEsol": 0.74, "LDA": 0.75}, "d33f_pm_per_V": {"r²SCAN+rVV10": -3.69, "r²SCAN": -3.02, "PBEsol": -3.56, "LDA": -4.39}, "C11_C22_C33_GPa": {"r²SCAN+rVV10": [392, 352, 363], "r²SCAN": [376, 354, 368], "PBEsol": [378, 342, 353], "LDA": [407, 356, 363]}, "C23_C13_C12_GPa": {"r²SCAN+rVV10": [123, 118, 159], "r²SCAN": [124, 112, 150], "PBEsol": [121, 118, 156], "LDA": [126, 132, 173]}, "C44_C55_C66_GPa": {"r²SCAN+rVV10": [87, 89, 122], "r²SCAN": [85, 84, 118], "PBEsol": [81, 83, 116], "LDA": [85, 91, 124]}, "gap_eV": {"r²SCAN+rVV10": 4.25, "r²SCAN": 4.26, "PBEsol": 3.73, "LDA": 3.73, "HSE06": 5.34}, "lattice_constants_A": {"r²SCAN+rVV10": [5.238, 5.012, 5.143], "r²SCAN": [5.255, 5.024, 5.157], "PBEsol": [5.223, 5.002, 5.132], "LDA": [5.18, 4.967, 5.092]}, "what_explains_them_in_r²SCAN+rVV10": {"angles_deg": [90.1, 90.2, 90.0], "volume_per_cation_site_A3": 33.75, "density_g_per_cm3": 6.108, "by_element": {"Ba": {"coordination": 6.9, "bond_A": 2.593, "bader_charge_e": 1.53, "mean_born_charge_e": 2.87, "shift_against_O_pm_per_MV_per_cm": 0.63, "shift_against_O_pm_per_percent_of_strain": -1.61}, "Zr": {"coordination": 6.6, "bond_A": 2.137, "bader_charge_e": 2.68, "mean_born_charge_e": 5.36, "shift_against_O_pm_per_MV_per_cm": 0.93, "shift_against_O_pm_per_percent_of_strain": -1.05}, "O": {"coordination": 3.3, "bond_A": 2.136, "bader_charge_e": -1.34, "mean_born_charge_e": -2.68}}, "mean_stress_in_the_plane_GPa": -4.3, "anions'_mean_polar_shift_A": 0.302, "vacancies'_and_guest_anions'_sites": [{"what": "anion vacancy", "bonded_sites": ["Ba", "Zr", "Zr"], "nearest_dopant_A": 2.0}], "effective_polar_frequency_per_cm": 309, "ions'_part_of_the_permittivity_33": {"linear": 22.2, "between fields of ±1 MV/cm": 22.2}, "with_the_ions_clamped": {"e33_C_per_m2": 0.63, "C33_GPa": 414}, "ions'_part_of_e33_C_per_m2": {"linear": -1.96, "between strains of ±0.5%": -1.97}}}, "tetragonal (P4₂/nmc)": {"orientation": "It has its fourfold axis in the film's plane.", "mean_static_permittivity": {"r²SCAN+rVV10": 47.5, "r²SCAN": 50.8, "PBEsol": 50.8, "LDA": 44.2}, "static_permittivity_normal_to_the_film": {"r²SCAN+rVV10": 61.3, "r²SCAN": 65.1, "PBEsol": 65.6, "LDA": 56.5}, "static_permittivity's_principal_values": {"r²SCAN+rVV10": [20.6, 52.7, 69.1], "r²SCAN": [20.8, 60.9, 70.7], "PBEsol": [22.5, 58.7, 71.1], "LDA": [22.5, 45.8, 64.3]}, "mean_optical_permittivity": {"r²SCAN+rVV10": 5.05, "r²SCAN": 5.03, "PBEsol": 5.52, "LDA": 5.52}, "gap_eV": {"r²SCAN+rVV10": 4.45, "r²SCAN": 4.47, "PBEsol": 3.9, "LDA": 3.88, "HSE06": 5.57}, "lattice_constants_A": {"r²SCAN+rVV10": [5.238, 5.012, 5.133], "r²SCAN": [5.255, 5.024, 5.146], "PBEsol": [5.223, 5.002, 5.119], "LDA": [5.18, 4.967, 5.075]}, "share_of_Hf_and_Zr_with_eight_bonds_of_those_that_vacancies_allow": {"r²SCAN+rVV10": 0.88, "r²SCAN": 0.88, "PBEsol": 0.88, "LDA": 0.92}, "what_explains_them_in_r²SCAN+rVV10": {"angles_deg": [89.1, 90.6, 90.0], "volume_per_cation_site_A3": 33.69, "density_g_per_cm3": 6.121, "by_element": {"Ba": {"coordination": 7.4, "bond_A": 2.574, "bader_charge_e": 1.53, "mean_born_charge_e": 2.84, "shift_against_O_pm_per_MV_per_cm": 3.56}, "Zr": {"coordination": 6.5, "bond_A": 2.142, "bader_charge_e": 2.69, "mean_born_charge_e": 5.43, "shift_against_O_pm_per_MV_per_cm": 3.17}, "O": {"coordination": 3.3, "bond_A": 2.144, "bader_charge_e": -1.35, "mean_born_charge_e": -2.71}}, "mean_stress_in_the_plane_GPa": -3.7, "anions'_mean_tetragonal_shift_along_a_b_c_A": [0.27, 0.01, 0.01], "vacancies'_and_guest_anions'_sites": [{"what": "anion vacancy", "bonded_sites": ["Ba", "Zr", "Zr", "Zr"], "nearest_dopant_A": 2.1}], "effective_polar_frequency_per_cm": 210, "ions'_part_of_the_permittivity_33": {"linear": 56.1, "between fields of ±1 MV/cm": 77.5}}}, "monoclinic (P2₁/c)": {"orientation": "It has its long axis (when stress-free) along the film's normal and its twofold axis in the film's plane.", "mean_static_permittivity": {"r²SCAN+rVV10": 19.6, "r²SCAN": 20.0, "PBEsol": 20.4, "LDA": 19.2}, "static_permittivity_normal_to_the_film": {"r²SCAN+rVV10": 16.8, "r²SCAN": 17.1, "PBEsol": 17.3, "LDA": 16.3}, "static_permittivity's_principal_values": {"r²SCAN+rVV10": [16.4, 20.9, 21.4], "r²SCAN": [16.7, 21.6, 21.7], "PBEsol": [17.0, 21.9, 22.4], "LDA": [16.1, 20.4, 21.2]}, "mean_optical_permittivity": {"r²SCAN+rVV10": 4.9, "r²SCAN": 4.86, "PBEsol": 5.32, "LDA": 5.31}, "gap_eV": {"r²SCAN+rVV10": 4.23, "r²SCAN": 4.2, "PBEsol": 3.64, "LDA": 3.66, "HSE06": 5.31}, "lattice_constants_A": {"r²SCAN+rVV10": [5.238, 5.012, 5.323], "r²SCAN": [5.255, 5.024, 5.358], "PBEsol": [5.223, 5.002, 5.333], "LDA": [5.18, 4.967, 5.282]}, "what_explains_them_in_r²SCAN+rVV10": {"angles_deg": [97.9, 90.1, 90.0], "volume_per_cation_site_A3": 34.61, "density_g_per_cm3": 5.958, "by_element": {"Ba": {"coordination": 5.8, "bond_A": 2.551, "bader_charge_e": 1.53, "mean_born_charge_e": 2.91, "shift_against_O_pm_per_MV_per_cm": 0.64}, "Zr": {"coordination": 6.6, "bond_A": 2.13, "bader_charge_e": 2.67, "mean_born_charge_e": 5.29, "shift_against_O_pm_per_MV_per_cm": 0.49}, "O": {"coordination": 3.3, "bond_A": 2.131, "bader_charge_e": -1.34, "mean_born_charge_e": -2.65}}, "mean_stress_in_the_plane_GPa": -4.8, "vacancies'_and_guest_anions'_sites": [{"what": "anion vacancy", "bonded_sites": ["Ba", "Zr", "Zr"], "nearest_dopant_A": 2.1}], "effective_polar_frequency_per_cm": 351, "ions'_part_of_the_permittivity_33": {"linear": 12.2, "between fields of ±1 MV/cm": 12.2}}}}, "changes": {"from": "ZrO2 with Ba on 3.12% of the cation sites and compensating vacancies on 1.56% of the O sites, as a (001) film at 0% biaxial strain", "the polar phase's static permittivity normal to the film": {"r²SCAN+rVV10": -0.6, "r²SCAN": -0.8, "PBEsol": -0.6, "LDA": -0.3, "methods_agree_on_the_sign": "too close to tell"}, "the polar phase's e33, in C/m²": {"r²SCAN+rVV10": 0.27, "r²SCAN": 0.31, "PBEsol": 0.27, "LDA": 0.22, "methods_agree_on_the_sign": "yes"}, "the polar phase's d33 with its plane clamped, in pm/V": {"r²SCAN+rVV10": 0.91, "r²SCAN": 0.99, "PBEsol": 0.92, "LDA": 0.79, "methods_agree_on_the_sign": "yes"}, "the tetragonal phase's static permittivity normal to the film, with its fourfold axis in the film's plane": {"r²SCAN+rVV10": -5.2, "LDA": -2.8, "methods_agree_on_the_sign": "no", "note": "In at least one method the other case's tetragonal cell is far from its pure phase."}, "the monoclinic phase's static permittivity normal to the film, with its long axis (when stress-free) along the film's normal and its twofold axis in the film's plane": {"r²SCAN+rVV10": -0.2, "r²SCAN": -0.4, "PBEsol": -0.3, "LDA": -0.2, "methods_agree_on_the_sign": "too close to tell"}}, "r²SCAN+rVV10_structure_of_the_polar_phase": {"cell_A": [[10.477, 0.0, 0.0], [0.0, 10.023, 0.0], [-0.032, -0.02, 10.286]], "fractional_positions": {"Ba": "0.0074 0.0346 0.0090", "Zr": "0.9804 0.9891 0.5029; 0.0126 0.7600 0.7550; 0.0131 0.7572 0.2503; 0.9840 0.4817 0.9986; 0.9815 0.4949 0.5023; 0.0157 0.2605 0.7388; 0.0100 0.2655 0.2699; 0.7661 0.9869 0.7476; 0.7630 0.9874 0.2505; 0.7398 0.7616 0.0016; 0.7332 0.7582 0.5006; 0.7654 0.4881 0.7513; 0.7639 0.4911 0.2477; 0.7270 0.2562 0.9999; 0.7284 0.2559 0.4977; 0.4831 0.9866 0.9999; 0.4814 0.9871 0.5008; 0.5171 0.7570 0.7511; 0.5149 0.7576 0.2501; 0.4891 0.4942 0.9987; 0.4827 0.4907 0.4978; 0.5169 0.2564 0.7467; 0.5125 0.2569 0.2493; 0.2641 0.9842 0.7527; 0.2637 0.9853 0.2547; 0.2342 0.7544 0.9998; 0.2302 0.7579 0.5016; 0.2654 0.4931 0.7457; 0.2628 0.4909 0.2454; 0.2541 0.2629 0.9868; 0.2364 0.2561 0.4959", "O": "0.8652 0.8525 0.8711; 0.8792 0.8493 0.6239; 0.8673 0.8535 0.3783; 0.8738 0.8411 0.1326; 0.9340 0.5826 0.8203; 0.8137 0.5881 0.5700; 0.9316 0.5857 0.3203; 0.8146 0.5798 0.0643; 0.8696 0.3419 0.8746; 0.8795 0.3546 0.6225; 0.8635 0.3547 0.3772; 0.8861 0.3435 0.1259; 0.9340 0.0856 0.7694; 0.8059 0.0807 0.5485; 0.9365 0.0846 0.3036; 0.7897 0.0905 0.0742; 0.6164 0.8939 0.8771; 0.6296 0.8934 0.6250; 0.6147 0.8924 0.3756; 0.6286 0.8941 0.1260; 0.6835 0.6579 0.8170; 0.5636 0.6595 0.5668; 0.6824 0.6577 0.3186; 0.5677 0.6601 0.0697; 0.6174 0.3945 0.8724; 0.6309 0.3937 0.6237; 0.6142 0.3940 0.3733; 0.6321 0.3925 0.1246; 0.6809 0.1571 0.8167; 0.5614 0.1583 0.5684; 0.6788 0.1600 0.3166; 0.5476 0.1640 0.0638; 0.3704 0.8510 0.8763; 0.3799 0.8531 0.6269; 0.3662 0.8503 0.3769; 0.3845 0.8554 0.1254; 0.4334 0.5899 0.8187; 0.3154 0.5888 0.5682; 0.4304 0.5860 0.3144; 0.3158 0.5834 0.0664; 0.3731 0.3578 0.8672; 0.3828 0.3526 0.6199; 0.3635 0.3539 0.3689; 0.3851 0.3569 0.1203; 0.4258 0.0926 0.8236; 0.3116 0.0866 0.5693; 0.4304 0.0875 0.3201; 0.2901 0.0842 0.0674; 0.1277 0.8828 0.8706; 0.1277 0.8962 0.6254; 0.1150 0.8940 0.3783; 0.1426 0.8719 0.1364; 0.1804 0.6526 0.8209; 0.0647 0.6594 0.5736; 0.1825 0.6552 0.3255; 0.0712 0.6400 0.0785; 0.1225 0.3912 0.8743; 0.1336 0.3932 0.6223; 0.1171 0.3999 0.3754; 0.1296 0.3535 0.1203; 0.1750 0.1536 0.8251; 0.0606 0.1690 0.5486; 0.1800 0.1585 0.3130"}}, "notes_on_the_results": {"doubts": ["The tetragonal phase's ions don't respond linearly to fields of ±1 MV/cm in r²SCAN+rVV10, so its linear values may hold only for much smaller ones."]}, "run_times": ["one phase's search with PET-MAD, and its r²SCAN+rVV10 relaxations in our DFT code, 3 runs (95 atoms): 400 to 775 s each on 4 vCPUs (AMD EPYC).", "one phase's search with PET-MAD, and its r²SCAN+rVV10 relaxations in our DFT code, 3 runs (95 atoms): 798 to 1,360 s each on 8 vCPUs (AMD EPYC).", "one phase's r²SCAN+rVV10 relaxations in our DFT code as a clamped film, with starts and steps from PET-MAD, 3 runs (95 atoms): 224 to 302 s each on 8 vCPUs (Intel Xeon).", "r²SCAN+rVV10 relaxations and responses to fields and strains, for 3 phases, in our DFT code (95 atoms): 4,054 s on 16 vCPUs (Intel Xeon 6975P-C).", "the phases relaxed again in r²SCAN, in our DFT code, with steps from PET-MAD (95 atoms): 296 s on 8 vCPUs (Intel Xeon).", "r²SCAN relaxations and responses to fields and strains, for 3 phases, in our DFT code (95 atoms): 1,650 s on 16 vCPUs (Intel Xeon 6975P-C).", "the phases relaxed again in PBEsol, in our DFT code, with steps from PET-MAD (95 atoms): 147 s on 8 vCPUs (Intel Xeon).", "PBEsol relaxations and responses to fields and strains, for 3 phases, in our DFT code (95 atoms): 1,358 s on 16 vCPUs (AMD EPYC).", "the phases relaxed again in LDA, in our DFT code, with steps from PET-MAD (95 atoms): 167 s on 8 vCPUs (Intel Xeon).", "LDA relaxations and responses to fields and strains, for 3 phases, in our DFT code (95 atoms): 1,498 s on 16 vCPUs (AMD EPYC).", "HSE06 single points in our DFT code, with a search for lower electronic states (95 atoms): 1,277 s on 16 vCPUs (Intel Xeon)."]}